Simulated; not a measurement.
{"formula": "La4SnSe3", "space_group": "I4/mmm", "property": "band gap", "method": {"name": "HSE06, without phonons or spin–orbit coupling, but for the values that name the coupling", "program": "dft", "known_error": "In our tests HSE06 closed several narrow gaps, of up to 0.3 eV, and an optical one of 0.75 eV. A zero can also be false where the real crystal has a lower symmetry."}, "notes": ["The calculation keeps the crystal's symmetry, so it could miss a gap that needs orbitals or charges to order, or atoms to pair."], "values": {"band_gap_eV": 0.0, "band_gap_with_spin_orbit_eV": 0.0}, "structure": {"cell": {"a": 6.219, "c": 12.427}, "sites": [["La", "4c", 0, 0.5, 0], ["La", "4e", 0, 0, 0.2541], ["Sn", "2a", 0, 0, 0], ["Se", "2b", 0, 0, 0.5], ["Se", "4d", 0, 0.5, 0.25]], "relaxed_in": "r²SCAN+rVV10", "starting_structure": "a calculated one from the Alexandria database"}, "ground_state": {"method": "r²SCAN+rVV10", "program": "dft", "energy_above_hull_meV_per_atom": 0, "band_gap_eV": 0.0, "band_gap_with_spin_orbit_eV": 0.0, "magnetic_order": "none"}, "notes_on_the_results": {"notes": ["When HSE06 is made self-consistent with spin–orbit coupling, there is still no gap."]}, "run_times": {"this_property": ["HSE06 single point with band energies (8 atoms, 75 k-points, bands at 9 k-points): 32 s on 16 vCPUs (AMD EPYC).", "r²SCAN+SOC single point with band energies (8 atoms, 147 k-points, with a search for the band edges over many further k-points): 27 s on 16 vCPUs (AMD EPYC).", "HSE06+SOC single point with band energies (8 atoms, 75 k-points, bands at 4 k-points): 2.1 min on 32 vCPUs (AMD EPYC).", "r²SCAN single point, 2 runs (8 atoms): 7 s (36 k-points) and 16 s (392 k-points) on 4 vCPUs (AMD EPYC).", "r²SCAN single point with band energies (8 atoms, 200 k-points, bands at 102 k-points): 9 s on 16 vCPUs (AMD EPYC).", "Together these used 88 vCPU-minutes."]}}